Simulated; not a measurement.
{"formula": "Sc5Ni4Ge4Si2", "space_group": "Immm", "property": "Bader charges", "method": {"name": "r²SCAN, with Bader's analysis of the density", "program": "our DFT code", "known_error": "In our tests on over 100 crystals, our DFT code's and VASP's mean charges of an element differed by 0.01 e in the median, and by about 0.3 e at most, in perchlorates, where our DFT code's match a calculation with all the electrons."}, "notes": ["Sites are numbered by element in the order of the structure's list, and are given only where an element's atoms differ by 0.05 e or more.", "A Bader charge is not an oxidation state: in a salt it's usually smaller, and in an alloy it also counts how the atoms share the space.", "Our own script averages the atoms' charges, and gives any maximum of the density on a bond between two like atoms of a non-metal or metalloid to those atoms.", "Electrons between the atoms, as in an electride, count as an atom's unless the density has a maximum there."], "values": {"mean_charges_e": {"Sc": 1.55, "Ni": -0.55, "Ge": -0.86, "Si": -1.04}, "charges_of_unlike_sites_e": {"Sc1": 1.58, "Sc2": 1.53, "Sc3": 1.55}, "mean_basin_volumes_Å3": {"Sc": 11.2, "Ni": 15.3, "Ge": 20.6, "Si": 19.2}}, "structure": {"cell": {"a": 3.942, "b": 9.197, "c": 13.11}, "sites": [["Sc", "2a", 0, 0, 0], ["Sc", "4h", 0, 0.1686, 0.5], ["Sc", "4i", 0, 0, 0.2729], ["Ni", "8l", 0, 0.2745, 0.1703], ["Ge", "8l", 0, 0.3632, 0.3488], ["Si", "4j", 0.5, 0, 0.409]], "relaxed_in": "r²SCAN", "starting_structure": "a calculated one, made by putting other elements into a structure from the Materials Project or the Crystallography Open Database and relaxing it with the learned potential PET-OMat"}, "ground_state": {"method": "r²SCAN", "program": "our DFT code", "energy_above_hull_meV_per_atom": 49, "magnetic_order": "none"}, "run_times": {"this_property": ["Our DFT code, r²SCAN single point with Bader charges (15 atoms, 432 k-points): 20 s on 16 vCPUs (AMD EPYC)."]}}